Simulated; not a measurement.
{"formula": "Mg5Al", "space_group": "P1", "property": "plasma frequency and Fermi velocity", "method": {"name": "r²SCAN", "program": "The DFT code and BoltzTraP2 26.3.1", "known_error": "In our tests on 28 metals, its plasma frequencies missed the measured ones by 13% in the median and were mostly too high, most of all in the magnets Fe and FeSn, at 1.7 and 2.6 times the measured."}, "notes": ["BoltzTraP2 interpolated the bands from 6932 irreducible k-points. The sums over the Fermi surface are at 300 K, without spin–orbit coupling. The plasma frequency is Drude's, unscreened. All electrons are taken to have one mean free path λ, which isn't calculated. Correlations that make electrons heavier are left out."], "values": {"plasma_frequency_eV": 6.84, "rms_fermi_velocity_1e5_m_per_s": 10.0, "resistivity_times_mean_free_path_1e-16_ohm_m2": 11.3, "lowest_plasma_frequency_eV": 6.49, "highest_plasma_frequency_eV": 7.24, "resistivity_times_mean_free_path_along_best_axis_1e-16_ohm_m2": 10.2, "resistivity_times_mean_free_path_along_worst_axis_1e-16_ohm_m2": 12.3}, "structure": {"cell": {"a": 3.137, "b": 5.946, "c": 7.368, "alpha": 104.92, "beta": 89.82, "gamma": 105.25}, "sites": [["Mg", "1a", 0, 0, 0], ["Mg", "1a", 0.0479, 0.1016, 0.6179], ["Mg", "1a", 0.3243, 0.6491, 0.6762], ["Mg", "1a", 0.3763, 0.7564, 0.268], ["Mg", "1a", 0.6592, 0.3204, 0.3332], ["Al", "1a", 0.7172, 0.4358, 0.9466]], "relaxed_in": "r²SCAN", "starting_structure": "a calculated one from the Alexandria database"}, "ground_state": {"method": "r²SCAN", "program": "dft", "energy_above_hull_meV_per_atom": 31, "magnetic_order": "none"}, "notes_on_the_results": {"notes": ["The plasma frequency is 7.24 eV at 19° from [11−1], 6.77 along a and 6.49 at 10° from [011], with a root mean square of 6.84. On their own k-mesh, these sums have 0.38 states per eV and atom at the Fermi level.", "The resistivity times λ is 10.2 × 10⁻¹⁶ Ω m² at 18° from [11−1], 11.6 at 4° from a and 12.3 at 8° from [011], with a harmonic mean of 11.3.", "The remaining notes are on the crystal's structure and ground state.", "The crystal's structure is within 0.1 Å of space group Cm."]}, "run_times": {"this_property": ["r²SCAN single point with band energies, 8 runs (6 atoms, 420 k-points): from 10 s (bands at 316 k-points) to 42 s (bands at 3,466 k-points) on 16 vCPUs (AMD EPYC), summing to 2.6 min.", "BoltzTraP2, band interpolation and Boltzmann transport, 3 runs (6 atoms): from 13 s (4 bands, 316 irreducible k-points) to 37 s (5 bands, 2,498 irreducible k-points) on 4 vCPUs (AMD EPYC), summing to 67 s.", "BoltzTraP2, band interpolation and Boltzmann transport (6 atoms, 5 bands, 6,932 irreducible k-points): 1.9 min on 32 vCPUs (AMD EPYC).", "Together these used 1.8 vCPU-hours."]}}